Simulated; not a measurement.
{"formula": "Rb2CeBr4F2", "space_group": "C2/m", "property": "refractive index and optical absorption", "method": {"name": "r²SCAN+rVV10 by independent particles, moved to HSE06's gap, without excitons, local fields, phonons or spin–orbit coupling", "program": "dft", "known_error": "In our tests on 54 crystals with direct gaps over 1.2 eV, it missed the refractive index measured below the gap by 3% on average, while Abbe numbers were about a quarter too high, and absorption near the edge was often only half the measured."}, "notes": ["r²SCAN+rVV10 misplaces the f levels of Ce, so the transitions from or to them are unreliable.", "The onsets share the error of HSE06's gap. In our three tests on gaps that end in an empty f level, HSE06 without spin–orbit coupling lay 0 to 1.1 eV above the measured optical gap.", "Coordinates of k are in the reciprocal axes of the conventional cell.", "The remaining notes are on the crystal's structure and ground state.", "The gap of a halide in r²SCAN+rVV10 is typically 25 to 35% too narrow, by our tests."], "caution": "Some of these results are doubtful; see the notes after them.", "values": {"refractive_index_at_long_wavelengths": 1.8, "electronic_permittivity": 3.24, "refractive_index_at_589_nm": 1.9, "refractive_index_at_589_nm_by_polarisation": {"at 50° from c": 1.73, "at 38° from a": 1.95, "along b": 2.01}, "birefringence_at_long_wavelengths": 0.185, "birefringence_at_589_nm": 0.279, "abbe_number": null, "onset_of_direct_absorption_at_1_per_μm_eV": 2.6, "onset_above_band_gap_eV": 0.23, "onset_of_direct_absorption_at_10_per_μm_eV": 2.96, "direct_absorption_at_589_nm_per_μm": 0, "efficiency_of_an_ideal_solar_cell_0.5_μm_thick_by_direct_absorption_percent": 10.0}, "structure": {"cell": {"a": 11.883, "b": 7.883, "c": 5.85, "beta": 102.02}, "sites": [["Rb", "4i", 0.3307, 0, 0.675], ["Ce", "2a", 0, 0, 0], ["Br", "8j", 0.1058, 0.26, 0.7898], ["F", "4i", 0.141, 0, 0.2816]], "relaxed_in": "r²SCAN+rVV10", "starting_structure": "a calculated one from the Alexandria database"}, "ground_state": {"method": "r²SCAN+rVV10", "program": "dft", "energy_above_hull_meV_per_atom": 67, "magnetic_order": "none"}, "notes_on_the_results": {"notes": ["Every transition is moved up by 1.18 eV, which makes the least direct gap 2.40 eV, as in HSE06. The band gap in HSE06 is 2.37 eV, and without phonons nothing is absorbed between the two.", "The transition across r²SCAN+rVV10's least direct gap, at the zone-boundary point k = (0, 0, 0.5), is forbidden or nearly so: its Kane energy 2|p|²/m is under 0.01 eV. No transition at that point up to 3.0 eV higher has a mean Kane energy of 1 eV.", "The polarisations' onsets lie close together: their spread, from where one reaches 1 per μm to where all do, is 0.04 eV.", "Up to 9 eV, the mean ε₂, smoothed by 0.1 eV, has peaks of 1.3 at 3.0 eV, 1.9 at 4.8 eV, 1.6 at 6.6 eV and 2.8 at 7.6 eV.", "The mean index rises by 0.2005 from 656 to 486 nm, for an Abbe number of 4.5, which doesn't count, since the crystal absorbs at or near those wavelengths.", "Sunlight (AM1.5G) offers 8.0 mA/cm² above the band gap of 2.37 eV, of which a film 500 nm thick on a mirror, with no reflection at its front, absorbs 5.3. With only the radiative loss of a perfect absorber with that gap, a film's efficiency would be 10.0%.", "Spin–orbit coupling, which is left out, narrows the band gap by 0.08 eV, and may move the onsets by as much."]}, "run_times": {"this_property": ["HSE06 single point with band energies (9 atoms, 60 k-points, bands at 3 k-points): 2.2 min on 16 vCPUs (Intel Xeon).", "r²SCAN+rVV10 single point with independent-particle optics (9 atoms, 64 k-points, 96 bands, k·p interpolation between the k-points): 73 s on 4 vCPUs (Intel Xeon).", "r²SCAN+rVV10 single point with independent-particle optics (9 atoms, 64 k-points, 1 k-point for the optics, 27 empty bands): 48 s on 4 vCPUs (Intel Xeon).", "Together these used 44 vCPU-minutes."]}}